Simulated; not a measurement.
{"formula": "CaMnSn", "space_group": "P4/nmm", "property": "altermagnetism and spin splitting", "method": {"name": "r²SCAN", "program": "dft", "known_error": "Its classing of a given order agreed with a second analysis for all 137 antiferromagnets in our tests, so it is as sure as the calculated order and structure."}, "notes": ["In the calculated order, spins are opposed in all of the Mn–Mn pairs at 3.19 Å and in none at 4.51 Å. The real crystal's pattern can be another.", "The values leave out spin–orbit coupling.", "The remaining notes are on the crystal's structure and ground state.", "The ground state's two gaps alone don't show whether spin–orbit coupling has inverted the bands.", "r²SCAN can choose the wrong magnetic order, or give one to a crystal that really has none."], "caution": "The crystal's structure or ground state is in some doubt; see the notes after the results.", "values": {"is_altermagnet": false, "largest_spin_moment_within_a_sphere_μB": 4.13}, "structure": {"origin_choice": 2, "cell": {"a": 4.507, "c": 7.428}, "sites": [["Ca", "2c", 0.25, 0.25, 0.3267], ["Mn", "2a", 0.75, 0.25, 0], ["Sn", "2c", 0.25, 0.25, 0.7737]], "relaxed_in": "r²SCAN", "starting_structure": "a measured one from the Crystallography Open Database"}, "ground_state": {"method": "r²SCAN", "program": "dft", "energy_above_hull_meV_per_atom": 0, "magnetic_order": "antiferromagnetic"}, "notes_on_the_results": {"notes": ["It isn't an altermagnet, since a translation takes one spin's atoms to the other's, which makes the two spins' bands the same at every k-point. None of the orders that were searched is one.", "The remaining notes are on the crystal's structure and ground state.", "Calculated moments can open a gap as narrow as this crystal's in one that is really a metal, as r²SCAN's do in TaSe₂, though a real gap may also be wider."]}}